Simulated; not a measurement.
{"formula": "KCuI2Br6", "space_group": "P-1", "property": "band gap", "method": {"name": "HSE06, without phonons or spin–orbit coupling, but for the values that name the coupling", "program": "dft", "known_error": "In our tests on 80 compounds of Cu or Ag, HSE06 missed the measured gap by 0.35 eV on average, and was usually too narrow."}, "notes": ["The change that spin–orbit coupling makes to the gap is from HSE06 made self-consistent with it.", "Coordinates of k are in the reciprocal axes of the conventional cell."], "values": {"band_gap_eV": 0.52, "gap_type": "indirect", "valence_top_at": "zone-boundary point k = (0.5, 0, 0)", "conduction_bottom_at": "zone-boundary point k = (−0.5, 0.5, 0.5)", "least_direct_gap_eV": 0.7, "least_direct_gap_at": "zone-boundary point k = (0, 0.5, 0)", "band_gap_with_spin_orbit_eV": 0.39, "least_direct_gap_with_spin_orbit_eV": 0.61}, "structure": {"cell": {"a": 6.805, "b": 7.383, "c": 7.984, "alpha": 98.32, "beta": 109.84, "gamma": 109.35}, "sites": [["K", "1a", 0, 0, 0], ["Cu", "1g", 0, 0.5, 0.5], ["I", "2i", 0.3279, 0.7236, 0.1486], ["Br", "2i", 0.1492, 0.7893, 0.4046], ["Br", "2i", 0.185, 0.3322, 0.3899], ["Br", "2i", 0.4613, 0.7042, 0.8761]], "relaxed_in": "r²SCAN+rVV10", "starting_structure": "a calculated one from the Alexandria database"}, "ground_state": {"method": "r²SCAN+rVV10", "program": "dft", "energy_above_hull_meV_per_atom": 79, "band_gap_eV": 0.12, "band_gap_with_spin_orbit_eV": 0.0, "magnetic_order": "none"}, "notes_on_the_results": {"notes": ["The remaining notes are on the crystal's structure and ground state.", "Spin–orbit coupling takes the ground state's density of states at the Fermi level from 0.00 to 0.17 per eV per atom."]}, "run_times": {"this_property": ["HSE06 single point with band energies, 2 runs (10 atoms, 48 k-points): 14 s (bands at 7 k-points) and 30 s (bands at 9 k-points) on 32 vCPUs.", "HSE06 single point with band energies, 4 runs (10 atoms): from 10 s (3×3×3 k-mesh, bands at 7 k-points) to 30 s (3×3×3 k-mesh, bands at 12 k-points) on 16 vCPUs, summing to 85 s.", "HSE06 single point (10 atoms, 48 k-points): 20 s on 32 vCPUs (Intel Xeon).", "HSE06 single point, 2 runs (10 atoms): 7 s (3×3×3 k-mesh) and 10 s (12 k-points) on 16 vCPUs.", "HSE06+SOC single point with band energies, 2 runs (10 atoms, 3×3×3 k-mesh): 99 s (bands at 7 k-points) and 2.4 min (bands at 4 k-points) on 32 vCPUs (Intel Xeon).", "Together these used 3.2 vCPU-hours."]}}